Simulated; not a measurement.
{"formula": "TaNiP", "space_group": "Pnma", "property": "orbital make-up of the electronic states", "method": {"name": "r²SCAN, with Löwdin's projections of the states", "program": "our DFT code", "known_error": "In our tests on 61 crystals, our DFT code and VASP agreed within 0.05 eV on a centre and 1 point on a share nine times in ten, but another choice of orbitals often changes a share by 10 to 60% of itself, and typically moves a centre by 0.1 eV, or by 0.3 for an early metal's d and 0.7 for a metal's p."}, "notes": ["Our DFT code projects the states on free atoms' orbitals, made orthogonal by Löwdin's method, and our own script averages over energy, so counts and shares are approximate.", "A shell's centre is the mean energy of the middle 80% of its filled states, over all its element's atoms, and its marks are the means around their 10% and 90% points. Its count includes its share of the bonds, so a formally empty shell has one too.", "Energies are from the Fermi level, and states are counted down to −12 eV, or −17 for Ta 5d and P 3p. A shell may have gaps between its marks, so its centre is a mean and needn't be a level. Weight in a distant band can pull a mark far out, and the centre too.", "Densities of states are of both spins, and are converged to about 5%, except beside narrow peaks and in dips. Those at the Fermi level are averaged over about 0.1 eV, so beside a steep edge they take in its tail.", "The rest of the states lies in shells that aren't named, such as most elements' outer s, or in no orbital, as between the atoms. Most metals' empty p shells aren't projected on, so their neighbours' counts and shares take in part of that weight.", "These states are calculated without spin–orbit coupling, which would split Ta 5d."], "structure": {"cell": {"a": 6.086, "b": 3.559, "c": 7.059}, "sites": [["Ta", "4c", 0.021, 0.25, 0.1656], ["Ni", "4c", 0.1512, 0.25, 0.5698], ["P", "4c", 0.2841, 0.25, 0.8777]], "relaxed_in": "r²SCAN", "starting_structure": "a calculated one from the Materials Project"}, "values": {"filled_shells": {"Ta 5d": {"electrons_per_atom": 4.3, "centre_eV": -3.67, "lower_mark_eV": -8.7, "upper_mark_eV": -0.7}, "Ni 3d": {"electrons_per_atom": 8.8, "centre_eV": -2.97, "lower_mark_eV": -5.1, "upper_mark_eV": -1.2}, "P 3p": {"electrons_per_atom": 3.7, "centre_eV": -6.16, "lower_mark_eV": -8.2, "upper_mark_eV": -3.0}}, "states_at_the_fermi_level_per_eV_per_atom": 0.13, "mean_states_per_eV_per_atom_in_ranges_from_the_fermi_level": {"−1.5 to 0 eV": 0.51, "−0.3 to 0 eV": 0.29, "0 to 0.3 eV": 0.19, "0 to 1.5 eV": 0.49}, "shares_at_the_fermi_level_percent": {"Ta 5d": 50, "Ni 3d": 33, "P 3p": 11, "the rest": 7}, "states_at_the_fermi_level_per_eV_per_atom_of_its_element": {"Ta 5d": 0.2, "Ni 3d": 0.13, "P 3p": 0.043}}, "ground_state": {"method": "r²SCAN", "program": "our DFT code", "energy_above_hull_meV_per_atom": 0, "magnetic_order": "none"}, "notes_on_the_results": {"notes": ["Within 1.5 eV of the Fermi level the density of states, per eV and atom and averaged over about 0.1 eV, is highest (0.96) at −0.95 eV. It stays above half of that from −1.13 to −0.28 eV. Within 1.5 eV of the Fermi level it is lowest (0.10) at +0.05 eV."]}, "run_times": {"this_property": ["Our DFT code, r²SCAN single point with density of states (12 atoms, 300 k-points, 1,980-point k-mesh for the density of states): 33 s on 16 vCPUs (Intel Xeon)."]}}